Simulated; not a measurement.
{"formula": "K3Mo10O30", "space_group": "C2/m", "property": "relaxed structure and ground state", "method": {"name": "vdW-DF2", "program": "VASP 6.6.1", "in_general": "The crystal is relaxed with density functional theory in VASP, a plane-wave PAW code, using vdW-DF2, a nonlocal van der Waals functional, with spin. DFT starts from a learned potential's guess (PET-MAD or PET-OMat) where that lies near the starting structure, and from the starting structure too where the guess goes far. A few collinear magnetic orders are tried wherever a moment survives, and the relaxation keeps the starting symmetry unless such an order lowers it. All this is at 0 K, for perfectly ordered crystals, without zero-point energy, spin–orbit coupling or a Hubbard U. VASP gives the energies, forces and stresses, and our own optimiser moves the atoms and the cell, with the stress corrected for the finite cutoff."}, "structure": {"cell": {"a": 18.823, "b": 7.673, "c": 10.232, "beta": 118.69}, "sites": [["K", "2a", 0, 0, 0], ["K", "4i", 0.3147, 0, 0.7763], ["Mo", "4i", 0.2722, 0, 0.3288], ["Mo", "8j", 0.079, 0.2451, 0.4523], ["Mo", "8j", 0.1377, 0.2514, 0.8482], ["O", "4e", 0.25, 0.25, 0], ["O", "4i", 0.0801, 0, 0.4852], ["O", "4i", 0.1415, 0, 0.832], ["O", "4i", 0.18, 0, 0.1665], ["O", "4i", 0.2488, 0, 0.4741], ["O", "4i", 0.3447, 0, 0.188], ["O", "4i", 0.4136, 0, 0.5137], ["O", "8j", 0.0379, 0.2528, 0.6484], ["O", "8j", 0.0896, 0.2806, 0.9534], ["O", "8j", 0.0993, 0.246, 0.305], ["O", "8j", 0.1857, 0.2596, 0.6554]], "relaxed_in": "vdW-DF2", "starting_structure": "a measured one from the Crystallography Open Database", "before_relaxation": {"space_group": "C2/m", "cell": {"a": 18.255, "b": 7.564, "c": 9.894, "beta": 117.6}, "sites": [["K", "2a", 0, 0, 0], ["K", "4i", 0.3118, 0, 0.7803], ["Mo", "4i", 0.2741, 0, 0.3264], ["Mo", "8j", 0.0795, 0.2446, 0.4572], ["Mo", "8j", 0.1385, 0.2501, 0.8463], ["O", "4e", 0.25, 0.25, 0], ["O", "4i", 0.0801, 0, 0.4891], ["O", "4i", 0.1412, 0, 0.8305], ["O", "4i", 0.1809, 0, 0.1633], ["O", "4i", 0.2502, 0, 0.474], ["O", "4i", 0.3437, 0, 0.187], ["O", "4i", 0.4109, 0, 0.5067], ["O", "8j", 0.0379, 0.254, 0.6459], ["O", "8j", 0.0884, 0.2821, 0.9508], ["O", "8j", 0.1014, 0.2444, 0.3085], ["O", "8j", 0.1853, 0.2578, 0.661]]}}, "values": {"volume_Å3_per_atom": 15.07, "density_g_per_cm3": 3.99, "formation_energy_eV_per_atom": -2.331, "band_gap_eV": 0.0, "magnetic_order": "none"}, "measured": ["Measured at an unlisted temperature: a = 18.255 Å, b = 7.564 Å, c = 9.894 Å and β = 117.60° (Zeitschrift für Kristallographie 149, 127, 1979; COD 8103530). The relaxed volume is 7.1% larger. In the measured cell, the relaxed fractional coordinates put every atom within 0.08 Å of its measured place."], "notes_on_the_results": {"notes": ["Relaxed K₃Mo₁₀O₃₀: space group C2/m, 43 atoms in the primitive cell, 15.07 Å³ per atom, 3.99 g/cm³", "Neighbours: K1 has 10 O (4 at 2.91, 2 at 2.97 and 4 at 3.35 Å) [2 more O at 3.80 Å]. K2 has 7 O at 2.72 to 2.99 Å [3 more O at 3.57 to 3.62 Å]. Mo1 has 6 O (2 at 1.73 to 1.74, 2 at 1.98 and 2 at 2.41 Å, the nearest two 106° apart) [MoO₆ octahedron, uneven bonds, angles 72 to 106°]. Mo2 has 6 O (5 at 1.72 to 2.09 and 1 at 2.47 Å) [MoO₆ octahedron, uneven bonds, angles 73 to 111°]. Mo3 has 6 O (1 at 1.72, 4 at 1.93 to 2.00 and 1 at 2.53 Å) [MoO₆ octahedron, uneven bonds, angles 71 to 104°]. O1, O2 and O3 have 2 Mo at 1.91 to 1.94 Å (160 to 180° apart). O4 and O5 have 1 Mo at 1.73 to 1.74 Å and 1 K at 2.72 to 2.97 Å. O6, O7 and O8 have 3 Mo (2 at 1.93 to 2.00 and 1 at 2.41 to 2.47 Å, the nearest two 144 to 162° apart). O9 has 1 Mo at 1.72 Å and 2 K at 2.91 and 2.99 Å. O10 has 1 Mo at 1.72 Å and 2 K at 2.90 and 3.35 Å. O11 has 3 Mo (1 at 1.98, 1 at 2.09 and 1 at 2.53 Å, the nearest two 107° apart) and 1 K at 2.92 Å. The shortest Mo–Mo distance is 3.26 Å and K–Mo 3.99 Å.", "Formation energy: −2.331 eV per atom, from bcc K (space group Im-3m), bcc Mo (space group Im-3m) and O₂ molecules.", "Magnetism: no moments. No lower state came from starting with parallel or opposed spins.", "Band gap (vdW-DF2): none, so it is a metal. Its Fermi level lies about 1.1 eV above a gap of about 0.7 eV, with 3 electrons between them for every 43 atoms. The density of states at the Fermi level, averaged over about 0.1 eV, is 0.10 per eV per atom."]}, "run_times": {"this_calculation": ["The learned potential PET-MAD, first guess at the structure, which DFT may not use (43 atoms): 21 s on 4 vCPUs (AMD EPYC).", "VASP, vdW-DF2 single point, 10 runs (43 atoms): from 4.8 min (24 k-points, light settings) to 33 min (100 k-points) on 32 vCPUs, summing to 2.0 h.", "The learned potential PET-OMat, finite-difference Hessian to precondition DFT's relaxation (43 atoms): 18 s on 4 vCPUs (AMD EPYC).", "VASP, vdW-DF2 relaxation (43 atoms, 36 k-points, 6 steps): 50 min on 32 vCPUs (AMD EPYC).", "VASP, vdW-DF2 single point with band energies (43 atoms, 72 k-points, bands at 79 k-points): 43 min on 32 vCPUs (AMD EPYC).", "Together these used 115 vCPU-hours."]}}